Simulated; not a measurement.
{"formula": "PbMoO4", "space_group": "I4_1/a", "property": "the elastic constants, and the bulk, shear and Young's moduli", "method": {"name": "small strains, starting from the crystal as relaxed in r²SCAN", "program": "our DFT code", "run_in": "r²SCAN", "as_run": ["Our DFT code strained the relaxed crystal, in r²SCAN."], "in_general": "The cell is strained slightly along each independent direction, its atoms are relaxed, and the elastic constants are read from the stresses, in the ground state's own method and magnetic order. The moduli are Hill's means for a dense polycrystal at 0 K. They say how a perfect crystal gives at first, and nothing of when it yields or breaks. Our DFT code, VASP or ABINIT gives the forces and stresses, and our own scripts fit the constants to them. Outside our DFT code they also relax the atoms, and they correct VASP's stress for its cutoff."}, "notes": ["Our DFT code strained the relaxed crystal, in r²SCAN."], "structure": {"origin_choice": 2, "cell": {"a": 5.455, "c": 12.067}, "sites": [["Pb", "4a", 0, 0.25, 0.125], ["Mo", "4b", 0, 0.25, 0.625], ["O", "16f", 0.1385, 0.0165, 0.7063]], "relaxed_in": "r²SCAN", "starting_structure": "a measured one from the Crystallography Open Database"}, "values": {"bulk_modulus_in_GPa": 75, "shear_modulus_in_GPa": 26, "Young's_modulus_in_GPa": 71}, "notes_on_the_results": {"notes": ["Elastic constants in GPa (atoms relaxed under strains of about 1%, x along a and y in the plane of a and b): C₁₁ = 113, C₁₂ = 70.9, C₁₃ = 54.5, C₃₃ = 98.6, C₄₄ = 26.8, C₆₆ = 39.6, C₁₆ = −13.8.", "A polycrystal, by Hill's mean: bulk modulus 75.4 GPa, shear modulus 26.2 GPa, Young's modulus 70.5 GPa, Poisson's ratio 0.34."]}, "run_times": {"this_calculation": ["Our DFT code, r²SCAN relaxation in a fixed cell for the elastic constants, 5 runs (12 atoms, 128 k-points): from 5 s (1 step) to 80 s (7 steps) on 16 vCPUs (Intel Xeon), summing to 3.1 min."]}}